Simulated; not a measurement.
{"formula": "SrAg2Se2", "space_group": "R-3m", "property": "Bader charges", "method": {"name": "r²SCAN, with Bader's analysis of the density", "program": "our DFT code", "known_error": "In our tests on over 100 crystals, our DFT code's and VASP's mean charges of an element differed by 0.01 e in the median, and by about 0.3 e at most, in perchlorates, where our DFT code's match a calculation with all the electrons."}, "notes": ["A Bader charge is not an oxidation state: in a salt it's usually smaller, and in an alloy it also counts how the atoms share the space.", "Our own script averages the atoms' charges, and gives any maximum of the density on a bond between two like atoms of a non-metal or metalloid to those atoms.", "The remaining notes are on the crystal's structure and ground state.", "r²SCAN puts Cu's and Ag's filled d levels too high, so such a compound's gap is typically 0.6 to 1.1 eV too narrow, and can close."], "caution": "The crystal's structure or ground state is in some doubt; see the notes after the results.", "values": {"mean_charges_e": {"Ag": 0.28, "Sr": 1.49, "Se": -1.03}, "mean_basin_volumes_Å3": {"Ag": 20.4, "Sr": 18.8, "Se": 30.3}}, "structure": {"cell": {"a": 4.336, "c": 22.178}, "sites": [["Ag", "6c", 0, 0, 0.2041], ["Sr", "3a", 0, 0, 0], ["Se", "6c", 0, 0, 0.4153]], "relaxed_in": "r²SCAN", "starting_structure": "a calculated one from the Alexandria database"}, "ground_state": {"method": "r²SCAN", "program": "our DFT code", "energy_above_hull_meV_per_atom": 70, "magnetic_order": "none"}, "notes_on_the_results": {"notes": ["The remaining notes are on the crystal's structure and ground state.", "Another structure of this formula, one from OQMD in space group P-3m1, lies 69 meV per atom below the crystal."]}, "run_times": {"this_property": ["Our DFT code, r²SCAN single point with Bader charges (5 atoms, 392 k-points): 9 s on 4 vCPUs (AMD EPYC)."]}}